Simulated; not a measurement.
{"formula": "CaYAuSe3", "space_group": "P2_1/m", "property": "point defect", "of": {"defect": "Se vacancy", "site": ["Se", "2e", 0.6848, 0.25, 0.471]}, "method": {"name": "HSE06 supercell at one k-point, with the atoms held where r²SCAN left them after a search in PBEsol, and corrected for its size", "program": "VASP 6.6.1, with our DFT code for the band gap and the permittivities, our DFT code for the step to the valence-band top, and pydefect 0.10.1 for the correction", "known_error": "Seven anion vacancies' levels were 0.5 eV from measured ones on average; those tests had no host whose gap r²SCAN closes. Any check of this hybrid's levels against measurement, here or in the notes, used r²SCAN's step from the supercell's highest filled level to the valence-band top. None was repeated with the hybrid's own step, which is used here. That step is calculated in our DFT code, and is taken to be the same in VASP."}, "caution": "Some of these results are doubtful; see the notes after them.", "values": {"host_band_gap_eV": 0.47, "stable_charges": [2, 0], "further_charges_may_be_stable": true, "transition_levels": [{"charges": "+2/0", "above_valence_band_eV": 0.05, "below_conduction_band_eV": 0.41}]}, "structure": {"cell": {"a": 7.843, "b": 4.037, "c": 9.672, "beta": 104.92}, "sites": [["Ca", "2e", 0.2387, 0.25, 0.2826], ["Y", "2e", 0.6873, 0.25, 0.1706], ["Au", "2e", 0.1204, 0.25, 0.5777], ["Se", "2e", 0.0547, 0.25, 0.8313], ["Se", "2e", 0.5824, 0.25, 0.8619], ["Se", "2e", 0.6848, 0.25, 0.471]], "relaxed_in": "r²SCAN", "starting_structure": "a calculated one from the Open Quantum Materials Database"}, "ground_state": {"method": "r²SCAN", "program": "our DFT code", "energy_above_hull_meV_per_atom": 67, "magnetic_order": "none"}, "notes_on_the_results": {"notes": ["Charges from +2 to 0 were calculated, in a supercell of 48 atoms whose images lie 10.8 Å apart. There, at one mean-value k-point, away from Γ, VASP relaxed eight defect structures with PBEsol, and then, with r²SCAN, the best at each charge that the defect held. A relaxation stops, often at its first step in the second functional, once it is predicted to gain under 4 meV more in the first or 8 meV in the second, and that gain is counted. One that runs out of steps may have up to 50 meV left. The size correction (after Kumagai and Oba) uses a static permittivity taken as 14 to 62 by axis. In our DFT code's perturbation theory with r²SCAN a polar vibration is too near zero in frequency to fix the permittivity, and that vibration is taken as real and very soft. That functional gives this crystal next to no gap, so the permittivity is a rough one, from a coarse k-mesh that avoids the points of high symmetry. Of three sites it is on the one that is lowest at a charge of +2, by 0.75 and 0.90 eV in PBEsol. Its other charges were started only there, and on another site its levels may differ.", "VASP then ran HSE06 on three of the defect's structures and on the perfect cell, with the atoms held. Those are the states that were stable in r²SCAN or might become so, and the hybrid hasn't tested any other charge. The valence-band top is the perfect cell's highest level, moved by HSE06's own step from its k-point to the true top, and the gap of 0.5 eV is HSE06's by our DFT code. Spin–orbit coupling is left out, and may narrow that gap by up to a few tenths of an eV. The step from the perfect cell's highest filled level to the valence-band top is 0.58 eV, by two HSE06 runs in our DFT code on r²SCAN's structures: the perfect supercell at its one k-point, and the crystal's own cell on a k-mesh. Having only one k-point shifts that level, usually downwards through the exact exchange, and counting the step from it cancels that error.", "As the Fermi level rises through the gap, the defect's charge goes from +2 to 0. (+2/0) lies 0.05 eV above the valence-band top and 0.41 eV below the conduction-band bottom. It takes more than one electron at once (negative U), and there the charge +1 lies 0.16 eV higher. No negative state was found to be stable in the gap.", "Counting from the valence-band top, the study from r²SCAN's energies, in the same gap, has no level in the gap.", "At a charge of +2, its 2 nearest Au (at first 2.65 Å away) move about 0.5 Å outwards, its nearest Y (at first 2.91 Å away) moves about 0.3 Å outwards, and its 2 nearest Ca (at first 3.06 Å away) move about 0.2 Å outwards. At a charge of 0, its 2 nearest Au (at first 2.65 Å away) move about 0.3 Å inwards, its nearest Y (at first 2.91 Å away) moves about 0.05 Å outwards, and its 2 nearest Ca (at first 3.06 Å away) move about 0.1 Å outwards.", "No run was made at a negative charge, since the search stops where PBEsol shows no level of the defect's own for more electrons, so such a state isn't ruled out. That near the valence-band top, and at so high a charge, (+2/0) may not lie in the gap at all, given the error of the correction for the cell's size. Not every starting structure settled in the search for a distortion that traps an electron at a charge of +2, so a lower state at a charge of +1 may have been missed.", "The remaining notes are on the crystal's structure and ground state.", "The ground state's bands, in r²SCAN, touch or overlap only slightly, and that functional can close a real gap."]}, "run_times": {"this_property": ["Our DFT code, r²SCAN single point (12 atoms, 36 k-points): 16 s on 4 vCPUs (Intel Xeon).", "Our DFT code, HSE06 single point with band energies, 2 runs (12 atoms, 48 k-points): 2.0 min (bands at 2 k-points) and 2.2 min (bands at 5 k-points) on 16 vCPUs (AMD EPYC).", "Our DFT code, r²SCAN single point with band energies (12 atoms, 72 k-points, bands at 4 k-points): 19 s on 4 vCPUs (Intel Xeon).", "Our DFT code, r²SCAN DFPT permittivity and Born charges with their ground state (12 atoms, 30 k-points): 2.9 min on 16 vCPUs (AMD EPYC).", "Our DFT code, r²SCAN DFPT Γ-point phonons with their ground state (12 atoms, 30 k-points): 13 min on 16 vCPUs (AMD EPYC).", "pydefect, finite-size charge corrections, 10 runs: 2 s each on 4 vCPUs (AMD EPYC), summing to 20 s.", "Our DFT code, HSE06 single point of the perfect supercell for the step to the valence-band top (48 atoms, 1 k-point): 55 s on 16 vCPUs (Intel Xeon).", "Our DFT code, HSE06 single point with band edges for the step to the valence-band top (12 atoms, 72 k-points): 46 s on 16 vCPUs (Intel Xeon).", "Its runs, timed or not, include those on the perfect crystal, and the semilocal search for the defect's structures."]}}